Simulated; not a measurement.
{"formula": "Sn2WF8", "space_group": "C2/m", "property": "band gap", "method": {"name": "HSE06, without phonons or spin–orbit coupling", "program": "dft", "known_error": "In our one test on a magnet of a 4d or 5d metal HSE06's gap was about 2 eV wider than the measured one, and in 44 magnetic insulators of 3d metals it missed by 0.7 eV on average."}, "notes": ["Those differ slightly, which adds to the error of any difference between the runs, and can by itself fail a check.", "Spin–orbit coupling, which is left out, may change this gap.", "An atomic sphere holds only a third to three quarters of a 4d or 5d ion's spin.", "Coordinates of k are in the reciprocal axes of the conventional cell.", "The remaining notes are on the crystal's structure and ground state.", "The magnetic orders were compared without spin–orbit coupling, which is strong on W, and can change which is lowest.", "r²SCAN+U+rVV10 can choose the wrong magnetic order, or give one to a crystal that really has none."], "caution": "The crystal's structure or ground state is in some doubt; see the notes after the results.", "values": {"band_gap_eV": 2.01, "gap_type": "direct", "valence_top_at": "zone-boundary point k = (1, 0, −0.5)", "conduction_bottom_at": "zone-boundary point k = (1, 0, −0.5)", "least_direct_gap_eV": 2.01, "band_gap_with_spin_orbit_eV": null, "sizes_of_the_largest_moments_within_atomic_spheres_μB": {"W": 0.93}}, "structure": {"cell": {"a": 9.408, "b": 7.469, "c": 5.381, "beta": 106.75}, "sites": [["Sn", "4i", 0.3607, 0, 0.6983], ["W", "2a", 0, 0, 0], ["F", "4i", 0.118, 0, 0.7549], ["F", "4i", 0.3948, 0, 0.1004], ["F", "8j", 0.1236, 0.1962, 0.2049]], "relaxed_in": "r²SCAN+U+rVV10 (U = 3 eV on W)", "starting_structure": "a calculated one from the Alexandria database"}, "ground_state": {"method": "r²SCAN+U+rVV10", "program": "dft", "energy_above_hull_meV_per_atom": 9, "band_gap_eV": 2.19, "band_gap_with_spin_orbit_eV": 2.22, "magnetic_order": "ferromagnetic", "kind_of_order_is_decided_in_this_method": false}, "notes_on_the_results": {"notes": ["Both edges belong to the majority spin.", "HSE06 with spin–orbit coupling isn't set up here for magnets. The change that the coupling makes in r²SCAN+U+rVV10 would leave a gap of 2.04 eV, but what it does to this partly filled shell there needn't hold in HSE06.", "The remaining notes are on the crystal's structure and ground state.", "The lowest calculated mixture of competing phases rests on the fitted energy of W, with which that metal's compounds are usually off by 0.1 eV for each of its atoms, and seldom by over 0.3. Alloys and other metal-rich compounds of W are left out in r²SCAN+U+rVV10, and one of them might lower the mixture.", "The magnetic order is undecided, since the lowest states are too close to rank with confidence.", "The gap depends on the order: in r²SCAN+U+rVV10 and on the same k-points, another state, with opposed spins and no net moment, has a gap that is 0.09 eV wider.", "The gap in r²SCAN+U+rVV10 may be too narrow, but a U on Mo or W can also open a gap in a crystal that is really a metal."]}, "run_times": {"this_property": ["HSE06 single point with band energies (11 atoms, 45 k-points, bands at 6 k-points, spin-polarised): 34 s on 16 vCPUs (AMD EPYC).", "PBEsol+U single point, 2 runs (11 atoms, 12 k-points, spin-polarised): 6 to 7 s each on 4 vCPUs (AMD EPYC).", "PBEsol+U search for the lowest filling of the orbitals (11 atoms, 12 k-points, spin-polarised, light settings): 28 s on 4 vCPUs (AMD EPYC).", "HSE06 single point with band energies (11 atoms, 45 k-points, bands at 6 k-points, spin-polarised): 2.0 min on 16 vCPUs (AMD EPYC).", "Together these used 44 vCPU-minutes."]}}